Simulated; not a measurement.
{"formula": "SrScIn", "space_group": "P4/nmm", "property": "Bader charges", "method": {"name": "r²SCAN, with Bader's analysis of the density", "program": "our DFT code", "known_error": "In our tests on over 100 crystals, our DFT code's and VASP's mean charges of an element differed by 0.01 e in the median, and by about 0.3 e at most, in perchlorates, where our DFT code's match a calculation with all the electrons."}, "notes": ["A Bader charge is not an oxidation state: in a salt it's usually smaller, and in an alloy it also counts how the atoms share the space.", "Our own script averages the atoms' charges, and gives any maximum of the density on a bond between two like atoms of a non-metal or metalloid to those atoms.", "Electrons between the atoms, as in an electride, count as an atom's unless the density has a maximum there."], "caution": "The crystal's structure or ground state is in some doubt; see the notes after the results.", "structure": {"origin_choice": 2, "cell": {"a": 5.038, "c": 7.657}, "sites": [["Sr", "2c", 0.25, 0.25, 0.3495], ["Sc", "2a", 0.75, 0.25, 0], ["In", "2c", 0.25, 0.25, 0.7951]], "relaxed_in": "r²SCAN", "starting_structure": "a calculated one from the Alexandria database"}, "values": {"mean_charges_e": {"Sr": 1.29, "Sc": 1.34, "In": -2.63}, "mean_basin_volumes_Å3": {"Sr": 24.6, "Sc": 15.3, "In": 57.2}}, "ground_state": {"method": "r²SCAN", "program": "our DFT code", "energy_above_hull_meV_per_atom": 21, "magnetic_order": "none"}, "notes_on_the_results": {"notes": ["The remaining notes are on the crystal's structure and ground state.", "The ground state's bands, in r²SCAN, touch or overlap only slightly, and that functional can close a real gap."]}, "run_times": {"this_property": ["Our DFT code, r²SCAN single point with Bader charges (6 atoms, 490 k-points): 13 s on 4 vCPUs (AMD EPYC)."]}}